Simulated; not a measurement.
{"material": "amorphous Si₀.₈Be₀.₂O₁.₈ on GaN", "family": "amorphous insulators on GaN and silicon carbide", "design": {"channel": "GaN", "host": "Si", "guest": "Be", "share": 0.2, "nitrogen": 0}, "what": "one periodic stack of amorphous Si₀.₈Be₀.₂O₁.₈ and GaN(0001), with two interfaces", "formula": "Be9Ga120H18N120O90Si36", "method": "Quenched from the melt with the learned potential PET-MAD, and partly relaxed in r²SCAN with the channel's inner planes held. The barriers use this stack's line-up, HSE06 edges for the channel, and dielectric-dependent PBE0 edges for the vibrating glass. The channel is two mirrored halves, whose backs are capped with hydrogen and face each other across a gap.", "check_against_measurements": {"summary": "Barriers for holes were compared with 18 photoemission values from three groups, mostly of simple oxides on GaN. A change of insulator within one group's values was 0.63 eV off, against 1.03 eV for predicting no change, but among the metal oxides alone it was hardly better than predicting no change. Barriers for electrons failed the same check (1.6 eV off, no better than no change), and oxynitrides, the interface's own dipole and the other properties are unchecked.", "properties": {"barrier for holes": {"bar": "missed, with an error in a change of 0.63 eV, where 0.5 was allowed and predicting no change gives 1.03", "least_change_taken_as_resolved": "0.65 eV"}}, "failed": {"barrier for electrons": "an error in a change of 1.63 eV, against a bar of 0.50 and 1.60 for predicting no change"}}, "known_limit": "Against 12 measured cases on GaN and SiC, ten of this method's conduction edges were within about 0.8 eV, as often high as low. MgO's was about 3 eV too low, and that of an oxide of Al and Ti 1.5 eV too high. So a change in the barrier for electrons between insulators was no better than predicting none.", "caveats": ["By our own rule, a cell is partly crystallised if its cations' strongest Bragg peak is over half a perfect crystal's. Glassy ones have 0.15 to 0.4 of it, and some lie between.", "The hybrid's gaps of these glasses can miss those of real films by about 2 eV either way. Silica's is 9.9 eV against a measured 8.9 (Afanas'ev and Stesmans, 2000), and MgO's barriers on GaN are 2.3 eV for holes and 0.1 for electrons, against a measured 1.2 and 2.8 (Supardan and colleagues, 2019)."], "against_photoemission": "This very pair wasn't compared. In the check's SiO₂ on GaN, the barrier for holes is within 0.1 eV of the median of 2 series of measurements (whose values span 1.2 eV). This design may miss by another amount.", "quench_ps": 13.8, "partly_crystallised": false, "strongest_bragg_peak_of_the_cations": 0.198, "barriers_ev": {"electrons": 4.604, "holes": 1.536}, "r2scan_gap_at_one_k_point_ev": 0.136, "largest_force_left_ev_angstrom": 0.098, "structure_from_learned_potential": {"lattice_angstrom": [[9.567, 5.524, 0.0], [-9.567, 5.524, 0.0], [0.0, 0.0, 47.19]], "sites_fractional": [["Ga", 0.9966, 0.5004, 0.5941], ["Ga", 0.168, 0.8353, 0.5869], ["Ga", 1.0, 0.0022, 0.5929], ["Ga", 0.1662, 0.3386, 0.595], ["Ga", 0.3378, 0.6687, 0.5904], ["Ga", 0.3326, 0.1673, 0.593], ["Ga", 0.5149, 0.5013, 0.5944], ["Ga", 0.6666, 0.8506, 0.5928], ["Ga", 0.4986, 0.9993, 0.5979], ["Ga", 0.6758, 0.3294, 0.5935], ["Ga", 0.8383, 0.6728, 0.5968], ["Ga", 0.8346, 0.1718, 0.597], ["N", 0.1658, 0.6653, 0.5803], ["N", 0.3338, 0.001, 0.5795], ["N", 0.1653, 0.1726, 0.5813], ["N", 0.3414, 0.4994, 0.5824], ["N", 0.495, 0.8352, 0.5792], ["N", 0.5053, 0.3302, 0.5807], ["N", 0.6744, 0.6808, 0.5827], ["N", 0.837, 0.0065, 0.5799], ["N", 0.6616, 0.1583, 0.5803], ["N", 0.8334, 0.5054, 0.5815], ["N", 0.0013, 0.836, 0.5798], ["N", 0.0029, 0.3395, 0.581], ["Ga", 0.1658, 0.665, 0.5382], ["Ga", 0.336, 0.0017, 0.5385], ["Ga", 0.1662, 0.1675, 0.5395], ["Ga", 0.3344, 0.4986, 0.5396], ["Ga", 0.5002, 0.8352, 0.5386], ["Ga", 0.5011, 0.3326, 0.5393], ["Ga", 0.6684, 0.6694, 0.5402], ["Ga", 0.8336, 0.0015, 0.5392], ["Ga", 0.6657, 0.1645, 0.5397], ["Ga", 0.833, 0.5008, 0.5396], ["Ga", 0.9983, 0.8334, 0.5385], ["Ga", 0.9995, 0.3329, 0.5397], ["N", 0.0, 0.5, 0.526], ["N", 0.1667, 0.8333, 0.526], ["N", 0.0, 0.0, 0.526], ["N", 0.1667, 0.3333, 0.526], ["N", 0.3333, 0.6667, 0.526], ["N", 0.3333, 0.1667, 0.526], ["N", 0.5, 0.5, 0.526], ["N", 0.6667, 0.8333, 0.526], ["N", 0.5, 0.0, 0.526], ["N", 0.6667, 0.3333, 0.526], ["N", 0.8333, 0.6667, 0.526], ["N", 0.8333, 0.1667, 0.526], ["Ga", 0.0, 0.5, 0.4845], ["Ga", 0.1667, 0.8333, 0.4845], ["Ga", 0.0, 0.0, 0.4845], ["Ga", 0.1667, 0.3333, 0.4845], ["Ga", 0.3333, 0.6667, 0.4845], ["Ga", 0.3333, 0.1667, 0.4845], ["Ga", 0.5, 0.5, 0.4845], ["Ga", 0.6667, 0.8333, 0.4845], ["Ga", 0.5, 0.0, 0.4845], ["Ga", 0.6667, 0.3333, 0.4845], ["Ga", 0.8333, 0.6667, 0.4845], ["Ga", 0.8333, 0.1667, 0.4845], ["N", 0.1667, 0.6667, 0.4709], ["N", 0.3333, 1.0, 0.4709], ["N", 0.1667, 0.1667, 0.4709], ["N", 0.3333, 0.5, 0.4709], ["N", 0.5, 0.8333, 0.4709], ["N", 0.5, 0.3333, 0.4709], ["N", 0.6667, 0.6667, 0.4709], ["N", 0.8333, 1.0, 0.4709], ["N", 0.6667, 0.1667, 0.4709], ["N", 0.8333, 0.5, 0.4709], ["N", 0.0, 0.8333, 0.4709], ["N", 1.0, 0.3333, 0.4709], ["Ga", 0.1667, 0.6667, 0.4295], ["Ga", 0.3333, 1.0, 0.4295], ["Ga", 0.1667, 0.1667, 0.4295], ["Ga", 0.3333, 0.5, 0.4295], ["Ga", 0.5, 0.8333, 0.4295], ["Ga", 0.5, 0.3333, 0.4295], ["Ga", 0.6667, 0.6667, 0.4295], ["Ga", 0.8333, 1.0, 0.4295], ["Ga", 0.6667, 0.1667, 0.4295], ["Ga", 0.8333, 0.5, 0.4295], ["Ga", 0.0, 0.8333, 0.4295], ["Ga", 1.0, 0.3333, 0.4295], ["N", 0.0, 0.5, 0.4159], ["N", 0.1667, 0.8333, 0.4159], ["N", 0.0, 0.0, 0.4159], ["N", 0.1667, 0.3333, 0.4159], ["N", 0.3333, 0.6667, 0.4159], ["N", 0.3333, 0.1667, 0.4159], ["N", 0.5, 0.5, 0.4159], ["N", 0.6667, 0.8333, 0.4159], ["N", 0.5, 0.0, 0.4159], ["N", 0.6667, 0.3333, 0.4159], ["N", 0.8333, 0.6667, 0.4159], ["N", 0.8333, 0.1667, 0.4159], ["Ga", 0.0, 0.5, 0.3744], ["Ga", 0.1667, 0.8333, 0.3744], ["Ga", 0.0, 0.0, 0.3744], ["Ga", 0.1667, 0.3333, 0.3744], ["Ga", 0.3333, 0.6667, 0.3744], ["Ga", 0.3333, 0.1667, 0.3744], ["Ga", 0.5, 0.5, 0.3744], ["Ga", 0.6667, 0.8333, 0.3744], ["Ga", 0.5, 0.0, 0.3744], ["Ga", 0.6667, 0.3333, 0.3744], ["Ga", 0.8333, 0.6667, 0.3744], ["Ga", 0.8333, 0.1667, 0.3744], ["N", 0.1667, 0.6667, 0.3609], ["N", 0.3333, 1.0, 0.3609], ["N", 0.1667, 0.1667, 0.3609], ["N", 0.3333, 0.5, 0.3609], ["N", 0.5, 0.8333, 0.3609], ["N", 0.5, 0.3333, 0.3609], ["N", 0.6667, 0.6667, 0.3609], ["N", 0.8333, 1.0, 0.3609], ["N", 0.6667, 0.1667, 0.3609], ["N", 0.8333, 0.5, 0.3609], ["N", 0.0, 0.8333, 0.3609], ["N", 1.0, 0.3333, 0.3609], ["H", 0.3333, 1.0, 0.3392], ["H", 0.1667, 0.1667, 0.3392], ["H", 0.3333, 0.5, 0.3392], ["H", 0.5, 0.8333, 0.3392], ["H", 0.6667, 0.6667, 0.3392], ["H", 0.6667, 0.1667, 0.3392], ["H", 0.8333, 0.5, 0.3392], ["H", 0.0, 0.8333, 0.3392], ["H", 1.0, 0.3333, 0.3392], ["Ga", 0.0116, 0.513, 0.9988], ["Ga", 0.1761, 0.8403, 0.9976], ["Ga", 0.9837, 0.9722, 0.9996], ["Ga", 0.1716, 0.3282, 0.0041], ["Ga", 0.3428, 0.6714, 0.9972], ["Ga", 0.3311, 0.1661, 0.9993], ["Ga", 0.5156, 0.4942, 0.0018], ["Ga", 0.6636, 0.8325, 0.0028], ["Ga", 0.5065, 0.999, 0.9994], ["Ga", 0.6717, 0.3333, 0.9964], ["Ga", 0.8333, 0.6687, 0.9994], ["Ga", 0.8377, 0.1627, 0.0016], ["N", 0.1793, 0.6746, 0.0128], ["N", 0.3412, 0.0056, 0.013], ["N", 0.1549, 0.152, 0.0122], ["N", 0.3417, 0.4978, 0.0109], ["N", 0.4993, 0.8322, 0.0153], ["N", 0.5022, 0.3235, 0.0144], ["N", 0.6691, 0.6672, 0.0154], ["N", 0.8354, 0.9956, 0.0151], ["N", 0.6719, 0.1689, 0.013], ["N", 0.8387, 0.4992, 0.0123], ["N", 0.0073, 0.825, 0.0147], ["N", 0.0081, 0.3394, 0.0121], ["Ga", 0.1689, 0.669, 0.0541], ["Ga", 0.3345, 0.0004, 0.0543], ["Ga", 0.165, 0.1629, 0.0549], ["Ga", 0.3359, 0.5022, 0.0546], ["Ga", 0.4993, 0.8333, 0.0555], ["Ga", 0.5009, 0.3312, 0.0551], ["Ga", 0.6678, 0.6671, 0.0558], ["Ga", 0.834, 0.9992, 0.0557], ["Ga", 0.6661, 0.1673, 0.0544], ["Ga", 0.8334, 0.4994, 0.054], ["Ga", 0.0013, 0.8318, 0.0552], ["Ga", 0.0001, 0.335, 0.0549], ["N", 0.0, 0.5, 0.0686], ["N", 0.1667, 0.8333, 0.0686], ["N", 0.0, 0.0, 0.0686], ["N", 0.1667, 0.3333, 0.0686], ["N", 0.3333, 0.6667, 0.0686], ["N", 0.3333, 0.1667, 0.0686], ["N", 0.5, 0.5, 0.0686], ["N", 0.6667, 0.8333, 0.0686], ["N", 0.5, 0.0, 0.0686], ["N", 0.6667, 0.3333, 0.0686], ["N", 0.8333, 0.6667, 0.0686], ["N", 0.8333, 0.1667, 0.0686], ["Ga", 0.0, 0.5, 0.1101], ["Ga", 0.1667, 0.8333, 0.1101], ["Ga", 0.0, 0.0, 0.1101], ["Ga", 0.1667, 0.3333, 0.1101], ["Ga", 0.3333, 0.6667, 0.1101], ["Ga", 0.3333, 0.1667, 0.1101], ["Ga", 0.5, 0.5, 0.1101], ["Ga", 0.6667, 0.8333, 0.1101], ["Ga", 0.5, 0.0, 0.1101], ["Ga", 0.6667, 0.3333, 0.1101], ["Ga", 0.8333, 0.6667, 0.1101], ["Ga", 0.8333, 0.1667, 0.1101], ["N", 0.1667, 0.6667, 0.1236], ["N", 0.3333, 1.0, 0.1236], ["N", 0.1667, 0.1667, 0.1236], ["N", 0.3333, 0.5, 0.1236], ["N", 0.5, 0.8333, 0.1236], ["N", 0.5, 0.3333, 0.1236], ["N", 0.6667, 0.6667, 0.1236], ["N", 0.8333, 1.0, 0.1236], ["N", 0.6667, 0.1667, 0.1236], ["N", 0.8333, 0.5, 0.1236], ["N", 0.0, 0.8333, 0.1236], ["N", 1.0, 0.3333, 0.1236], ["Ga", 0.1667, 0.6667, 0.1651], ["Ga", 0.3333, 1.0, 0.1651], ["Ga", 0.1667, 0.1667, 0.1651], ["Ga", 0.3333, 0.5, 0.1651], ["Ga", 0.5, 0.8333, 0.1651], ["Ga", 0.5, 0.3333, 0.1651], ["Ga", 0.6667, 0.6667, 0.1651], ["Ga", 0.8333, 1.0, 0.1651], ["Ga", 0.6667, 0.1667, 0.1651], ["Ga", 0.8333, 0.5, 0.1651], ["Ga", 0.0, 0.8333, 0.1651], ["Ga", 1.0, 0.3333, 0.1651], ["N", 0.0, 0.5, 0.1787], ["N", 0.1667, 0.8333, 0.1787], ["N", 0.0, 0.0, 0.1787], ["N", 0.1667, 0.3333, 0.1787], ["N", 0.3333, 0.6667, 0.1787], ["N", 0.3333, 0.1667, 0.1787], ["N", 0.5, 0.5, 0.1787], ["N", 0.6667, 0.8333, 0.1787], ["N", 0.5, 0.0, 0.1787], ["N", 0.6667, 0.3333, 0.1787], ["N", 0.8333, 0.6667, 0.1787], ["N", 0.8333, 0.1667, 0.1787], ["Ga", 0.0, 0.5, 0.2201], ["Ga", 0.1667, 0.8333, 0.2201], ["Ga", 0.0, 0.0, 0.2201], ["Ga", 0.1667, 0.3333, 0.2201], ["Ga", 0.3333, 0.6667, 0.2201], ["Ga", 0.3333, 0.1667, 0.2201], ["Ga", 0.5, 0.5, 0.2201], ["Ga", 0.6667, 0.8333, 0.2201], ["Ga", 0.5, 0.0, 0.2201], ["Ga", 0.6667, 0.3333, 0.2201], ["Ga", 0.8333, 0.6667, 0.2201], ["Ga", 0.8333, 0.1667, 0.2201], ["N", 0.1667, 0.6667, 0.2337], ["N", 0.3333, 1.0, 0.2337], ["N", 0.1667, 0.1667, 0.2337], ["N", 0.3333, 0.5, 0.2337], ["N", 0.5, 0.8333, 0.2337], ["N", 0.5, 0.3333, 0.2337], ["N", 0.6667, 0.6667, 0.2337], ["N", 0.8333, 1.0, 0.2337], ["N", 0.6667, 0.1667, 0.2337], ["N", 0.8333, 0.5, 0.2337], ["N", 0.0, 0.8333, 0.2337], ["N", 1.0, 0.3333, 0.2337], ["H", 0.3333, 1.0, 0.2553], ["H", 0.1667, 0.1667, 0.2553], ["H", 0.3333, 0.5, 0.2553], ["H", 0.5, 0.8333, 0.2553], ["H", 0.6667, 0.6667, 0.2553], ["H", 0.6667, 0.1667, 0.2553], ["H", 0.8333, 0.5, 0.2553], ["H", 0.0, 0.8333, 0.2553], ["H", 1.0, 0.3333, 0.2553], ["Si", 0.7601, 0.8075, 0.9462], ["Si", 0.5751, 0.5328, 0.6593], ["O", 0.5398, 0.8374, 0.9153], ["O", 0.5517, 0.452, 0.8348], ["O", 0.0556, 0.2836, 0.719], ["Si", 0.2651, 0.9564, 0.9321], ["Si", 0.4522, 0.1174, 0.7801], ["Si", 0.9631, 0.5118, 0.9334], ["O", 0.8001, 0.4397, 0.665], ["Be", 0.8144, 0.6459, 0.8755], ["Si", 0.6608, 0.7343, 0.7469], ["O", 0.6439, 0.2533, 0.8959], ["Si", 0.7487, 0.3441, 0.8711], ["Be", 0.0031, 0.8386, 0.6489], ["O", 0.2629, 0.5981, 0.6766], ["O", 0.2966, 0.0767, 0.7671], ["O", 0.3331, 0.2707, 0.9669], ["O", 0.0662, 0.155, 0.6698], ["O", 0.0318, 0.5098, 0.7146], ["O", 0.1946, 0.9328, 0.9632], ["O", 0.2532, 0.6665, 0.7467], ["Si", 0.9354, 0.0437, 0.6524], ["Si", 0.199, 0.722, 0.8401], ["Si", 0.195, 0.2932, 0.7342], ["Si", 0.1154, 0.6557, 0.7329], ["O", 0.9484, 0.3207, 0.6735], ["O", 0.0089, 0.6395, 0.759], ["O", 0.6007, 0.4941, 0.6276], ["Si", 0.3761, 0.2658, 0.9348], ["O", 0.8987, 0.3446, 0.8709], ["Si", 0.1688, 0.0908, 0.7807], ["O", 0.8127, 0.8496, 0.8247], ["Si", 0.2586, 0.3637, 0.8854], ["O", 0.7399, 0.7976, 0.7161], ["O", 0.7402, 0.1004, 0.9136], ["O", 0.4347, 0.9936, 0.7989], ["O", 0.66, 0.4954, 0.9742], ["O", 0.7071, 0.9269, 0.8701], ["Si", 0.3249, 0.0472, 0.6503], ["O", 0.1972, 0.2576, 0.8593], ["Si", 0.6805, 0.5134, 0.9399], ["O", 0.9248, 0.3503, 0.9337], ["O", 0.2121, 0.8276, 0.8648], ["O", 0.5721, 0.3117, 0.714], ["O", 0.7183, 0.6288, 0.6753], ["Si", 0.4159, 0.7034, 0.662], ["Be", 0.1157, 0.8494, 0.6892], ["O", 0.9524, 0.7709, 0.8791], ["O", 0.6221, 0.9259, 0.8182], ["Si", 0.5486, 0.5621, 0.857], ["O", 0.393, 0.1896, 0.8479], ["Be", 0.5793, 0.2333, 0.9244], ["O", 0.2126, 0.1732, 0.81], ["O", 0.8651, 0.6495, 0.7221], ["O", 0.9202, 0.6906, 0.6326], ["Si", 0.4269, 0.2697, 0.6978], ["O", 0.6636, 0.2798, 0.8409], ["O", 0.2939, 0.1472, 0.6303], ["Si", 0.4386, 0.8307, 0.9415], ["O", 0.4299, 0.0085, 0.6335], ["O", 0.3226, 0.6797, 0.6307], ["O", 0.7824, 0.9627, 0.6672], ["O", 0.6819, 0.1393, 0.6656], ["O", 0.8835, 0.8249, 0.9686], ["Si", 0.2325, 0.1513, 0.8432], ["O", 0.2927, 0.2527, 0.7149], ["O", 0.9342, 0.1606, 0.6299], ["O", 0.1741, 0.9008, 0.6571], ["O", 0.539, 0.6839, 0.8369], ["Si", 0.0523, 0.4711, 0.8798], ["O", 0.79, 0.5025, 0.8709], ["O", 0.6445, 0.8166, 0.965], ["O", 0.4638, 0.3965, 0.6757], ["Be", 0.4119, 0.673, 0.8187], ["Si", 0.9573, 0.3453, 0.7102], ["O", 0.3576, 0.684, 0.9588], ["O", 0.4089, 0.4915, 0.8762], ["O", 0.3594, 0.7704, 0.8299], ["Si", 0.1796, 0.5454, 0.6464], ["O", 0.3201, 0.8517, 0.9244], ["Si", 0.8148, 0.5899, 0.7549], ["O", 0.397, 0.1281, 0.9305], ["Be", 0.0185, 0.694, 0.7899], ["Be", 0.9101, 0.5638, 0.6484], ["O", 0.0359, 0.5849, 0.9628], ["Si", 0.6709, 0.2875, 0.7365], ["Si", 0.8193, 0.7289, 0.6999], ["O", 0.5078, 0.8608, 0.6722], ["O", 0.2918, 0.4521, 0.7439], ["Si", 0.6519, 0.9836, 0.6578], ["O", 0.8118, 0.9129, 0.9198], ["O", 0.5052, 0.7081, 0.7438], ["O", 0.6632, 0.5912, 0.7528], ["O", 0.6717, 0.2464, 0.9528], ["O", 0.0512, 0.5736, 0.9047], ["O", 0.129, 0.1775, 0.7586], ["O", 0.1685, 0.9588, 0.9071], ["Si", 0.6977, 0.9435, 0.9041], ["O", 0.8218, 0.5221, 0.9305], ["O", 0.7606, 0.8457, 0.7705], ["Si", 0.5347, 0.2979, 0.8307], ["O", 0.6824, 0.653, 0.9317], ["O", 0.3839, 0.1258, 0.6804], ["O", 0.9636, 0.9416, 0.6316], ["O", 0.3637, 0.5985, 0.7913], ["O", 0.1554, 0.7812, 0.7109], ["O", 0.044, 0.5511, 0.6357], ["Si", 0.6779, 0.8529, 0.8394], ["Si", 0.1089, 0.882, 0.8766], ["O", 0.5113, 0.2646, 0.7969], ["O", 0.2787, 0.2864, 0.913], ["Si", 0.8638, 0.8357, 0.7937], ["O", 0.1344, 0.5639, 0.8522], ["O", 0.9649, 0.8333, 0.6827], ["O", 0.7937, 0.268, 0.7196], ["O", 0.1477, 0.4104, 0.8925], ["O", 0.6417, 0.9571, 0.6234], ["O", 0.1249, 0.9966, 0.8528], ["O", 0.7592, 0.4236, 0.7561], ["O", 0.5054, 0.9676, 0.9619], ["O", 0.5423, 0.3759, 0.9272], ["O", 0.8638, 0.684, 0.7869], ["O", 0.1103, 0.7229, 0.8136], ["Be", 0.0497, 0.2711, 0.6551], ["O", 0.8395, 0.1318, 0.9645], ["Si", 0.7883, 0.2016, 0.9411], ["O", 0.507, 0.6341, 0.6539], ["Si", 0.7995, 0.2987, 0.6576], ["Si", 0.3513, 0.6058, 0.7582], ["O", 0.5638, 0.1502, 0.7538], ["O", 0.6865, 0.6633, 0.873], ["Be", 0.481, 0.9165, 0.8173], ["O", 0.8003, 0.3036, 0.6226], ["O", 0.1661, 0.3989, 0.6355], ["O", 0.0257, 0.9421, 0.7857]]}, "structure_after_r2scan": {"lattice_angstrom": [[9.567, 5.524, 0.0], [-9.567, 5.524, 0.0], [0.0, 0.0, 47.19]], "sites_fractional": [["Ga", 0.9927, 0.4996, 0.5946], ["Ga", 0.1661, 0.8349, 0.5881], ["Ga", 0.996, 0.0006, 0.5935], ["Ga", 0.1618, 0.3368, 0.5957], ["Ga", 0.3339, 0.6669, 0.5911], ["Ga", 0.329, 0.1655, 0.5937], ["Ga", 0.5108, 0.4998, 0.5948], ["Ga", 0.6624, 0.849, 0.5932], ["Ga", 0.4945, 0.9968, 0.5986], ["Ga", 0.672, 0.3274, 0.594], ["Ga", 0.8338, 0.6709, 0.597], ["Ga", 0.8299, 0.1704, 0.5973], ["N", 0.1627, 0.6643, 0.5806], ["N", 0.3312, 0.0004, 0.5797], ["N", 0.1617, 0.1714, 0.5816], ["N", 0.3371, 0.4978, 0.5827], ["N", 0.4909, 0.8329, 0.5794], ["N", 0.5021, 0.329, 0.5811], ["N", 0.6704, 0.6792, 0.5827], ["N", 0.8334, 0.005, 0.5802], ["N", 0.6576, 0.1561, 0.5805], ["N", 0.8301, 0.5037, 0.5815], ["N", 0.9989, 0.835, 0.5803], ["N", 0.9989, 0.3384, 0.5813], ["Ga", 0.1656, 0.6652, 0.5385], ["Ga", 0.3356, 0.0015, 0.5389], ["Ga", 0.1658, 0.1675, 0.5398], ["Ga", 0.334, 0.4984, 0.5399], ["Ga", 0.4996, 0.835, 0.5388], ["Ga", 0.5008, 0.3322, 0.5397], ["Ga", 0.668, 0.6694, 0.5403], ["Ga", 0.8333, 0.0014, 0.5395], ["Ga", 0.6651, 0.1641, 0.5399], ["Ga", 0.8326, 0.5005, 0.5397], ["Ga", 0.9984, 0.8335, 0.5388], ["Ga", 0.9991, 0.3329, 0.54], ["N", 0.0, 0.5, 0.526], ["N", 0.1667, 0.8333, 0.526], ["N", 0.0, 0.0, 0.526], ["N", 0.1667, 0.3333, 0.526], ["N", 0.3333, 0.6667, 0.526], ["N", 0.3333, 0.1667, 0.526], ["N", 0.5, 0.5, 0.526], ["N", 0.6667, 0.8333, 0.526], ["N", 0.5, 0.0, 0.526], ["N", 0.6667, 0.3333, 0.526], ["N", 0.8333, 0.6667, 0.526], ["N", 0.8333, 0.1667, 0.526], ["Ga", 0.0, 0.5, 0.4845], ["Ga", 0.1667, 0.8333, 0.4845], ["Ga", 0.0, 0.0, 0.4845], ["Ga", 0.1667, 0.3333, 0.4845], ["Ga", 0.3333, 0.6667, 0.4845], ["Ga", 0.3333, 0.1667, 0.4845], ["Ga", 0.5, 0.5, 0.4845], ["Ga", 0.6667, 0.8333, 0.4845], ["Ga", 0.5, 0.0, 0.4845], ["Ga", 0.6667, 0.3333, 0.4845], ["Ga", 0.8333, 0.6667, 0.4845], ["Ga", 0.8333, 0.1667, 0.4845], ["N", 0.1667, 0.6667, 0.4709], ["N", 0.3333, 1.0, 0.4709], ["N", 0.1667, 0.1667, 0.4709], ["N", 0.3333, 0.5, 0.4709], ["N", 0.5, 0.8333, 0.4709], ["N", 0.5, 0.3333, 0.4709], ["N", 0.6667, 0.6667, 0.4709], ["N", 0.8333, 1.0, 0.4709], ["N", 0.6667, 0.1667, 0.4709], ["N", 0.8333, 0.5, 0.4709], ["N", 0.0, 0.8333, 0.4709], ["N", 1.0, 0.3333, 0.4709], ["Ga", 0.1667, 0.6667, 0.4295], ["Ga", 0.3333, 1.0, 0.4295], ["Ga", 0.1667, 0.1667, 0.4295], ["Ga", 0.3333, 0.5, 0.4295], ["Ga", 0.5, 0.8333, 0.4295], ["Ga", 0.5, 0.3333, 0.4295], ["Ga", 0.6667, 0.6667, 0.4295], ["Ga", 0.8333, 1.0, 0.4295], ["Ga", 0.6667, 0.1667, 0.4295], ["Ga", 0.8333, 0.5, 0.4295], ["Ga", 0.0, 0.8333, 0.4295], ["Ga", 1.0, 0.3333, 0.4295], ["N", 0.0, 0.5, 0.4159], ["N", 0.1667, 0.8333, 0.4159], ["N", 0.0, 0.0, 0.4159], ["N", 0.1667, 0.3333, 0.4159], ["N", 0.3333, 0.6667, 0.4159], ["N", 0.3333, 0.1667, 0.4159], ["N", 0.5, 0.5, 0.4159], ["N", 0.6667, 0.8333, 0.4159], ["N", 0.5, 0.0, 0.4159], ["N", 0.6667, 0.3333, 0.4159], ["N", 0.8333, 0.6667, 0.4159], ["N", 0.8333, 0.1667, 0.4159], ["Ga", 0.0, 0.5, 0.3744], ["Ga", 0.1667, 0.8333, 0.3744], ["Ga", 0.0, 0.0, 0.3744], ["Ga", 0.1667, 0.3333, 0.3744], ["Ga", 0.3333, 0.6667, 0.3744], ["Ga", 0.3333, 0.1667, 0.3744], ["Ga", 0.5, 0.5, 0.3744], ["Ga", 0.6667, 0.8333, 0.3744], ["Ga", 0.5, 0.0, 0.3744], ["Ga", 0.6667, 0.3333, 0.3744], ["Ga", 0.8333, 0.6667, 0.3744], ["Ga", 0.8333, 0.1667, 0.3744], ["N", 0.1667, 0.6667, 0.3609], ["N", 0.3333, 1.0, 0.3609], ["N", 0.1667, 0.1667, 0.3609], ["N", 0.3333, 0.5, 0.3609], ["N", 0.5, 0.8333, 0.3609], ["N", 0.5, 0.3333, 0.3609], ["N", 0.6667, 0.6667, 0.3609], ["N", 0.8333, 1.0, 0.3609], ["N", 0.6667, 0.1667, 0.3609], ["N", 0.8333, 0.5, 0.3609], ["N", 0.0, 0.8333, 0.3609], ["N", 1.0, 0.3333, 0.3609], ["H", 0.3333, 1.0, 0.3392], ["H", 0.1667, 0.1667, 0.3392], ["H", 0.3333, 0.5, 0.3392], ["H", 0.5, 0.8333, 0.3392], ["H", 0.6667, 0.6667, 0.3392], ["H", 0.6667, 0.1667, 0.3392], ["H", 0.8333, 0.5, 0.3392], ["H", 0.0, 0.8333, 0.3392], ["H", 1.0, 0.3333, 0.3392], ["Ga", 0.009, 0.5133, 0.9988], ["Ga", 0.174, 0.8416, 0.9979], ["Ga", 0.9831, 0.9739, 0.9992], ["Ga", 0.1716, 0.329, 0.0035], ["Ga", 0.3411, 0.6725, 0.9977], ["Ga", 0.329, 0.1667, 0.9994], ["Ga", 0.5148, 0.4969, 0.0018], ["Ga", 0.6631, 0.8343, 0.0032], ["Ga", 0.5044, 0.9991, 0.9998], ["Ga", 0.6689, 0.3323, 0.9964], ["Ga", 0.8295, 0.6682, 0.9993], ["Ga", 0.8358, 0.164, 0.0017], ["N", 0.1769, 0.675, 0.0128], ["N", 0.3397, 0.0063, 0.0133], ["N", 0.1542, 0.1529, 0.0125], ["N", 0.3409, 0.4994, 0.0112], ["N", 0.4981, 0.833, 0.0155], ["N", 0.501, 0.325, 0.0141], ["N", 0.6683, 0.6694, 0.0158], ["N", 0.8354, 0.9981, 0.015], ["N", 0.6699, 0.1689, 0.0133], ["N", 0.8357, 0.499, 0.0123], ["N", 0.0045, 0.8253, 0.0145], ["N", 0.0077, 0.3403, 0.0119], ["Ga", 0.1686, 0.6692, 0.054], ["Ga", 0.3343, 0.0006, 0.0543], ["Ga", 0.1646, 0.1629, 0.0548], ["Ga", 0.3358, 0.5022, 0.0544], ["Ga", 0.4992, 0.8335, 0.0555], ["Ga", 0.5009, 0.3313, 0.0549], ["Ga", 0.6678, 0.6675, 0.0559], ["Ga", 0.8341, 0.9996, 0.0555], ["Ga", 0.6658, 0.1672, 0.0544], ["Ga", 0.8329, 0.4994, 0.0538], ["Ga", 0.0009, 0.8318, 0.055], ["Ga", 0.0003, 0.3351, 0.0546], ["N", 0.0, 0.5, 0.0686], ["N", 0.1667, 0.8333, 0.0686], ["N", 0.0, 0.0, 0.0686], ["N", 0.1667, 0.3333, 0.0686], ["N", 0.3333, 0.6667, 0.0686], ["N", 0.3333, 0.1667, 0.0686], ["N", 0.5, 0.5, 0.0686], ["N", 0.6667, 0.8333, 0.0686], ["N", 0.5, 0.0, 0.0686], ["N", 0.6667, 0.3333, 0.0686], ["N", 0.8333, 0.6667, 0.0686], ["N", 0.8333, 0.1667, 0.0686], ["Ga", 0.0, 0.5, 0.1101], ["Ga", 0.1667, 0.8333, 0.1101], ["Ga", 0.0, 0.0, 0.1101], ["Ga", 0.1667, 0.3333, 0.1101], ["Ga", 0.3333, 0.6667, 0.1101], ["Ga", 0.3333, 0.1667, 0.1101], ["Ga", 0.5, 0.5, 0.1101], ["Ga", 0.6667, 0.8333, 0.1101], ["Ga", 0.5, 0.0, 0.1101], ["Ga", 0.6667, 0.3333, 0.1101], ["Ga", 0.8333, 0.6667, 0.1101], ["Ga", 0.8333, 0.1667, 0.1101], ["N", 0.1667, 0.6667, 0.1236], ["N", 0.3333, 1.0, 0.1236], ["N", 0.1667, 0.1667, 0.1236], ["N", 0.3333, 0.5, 0.1236], ["N", 0.5, 0.8333, 0.1236], ["N", 0.5, 0.3333, 0.1236], ["N", 0.6667, 0.6667, 0.1236], ["N", 0.8333, 1.0, 0.1236], ["N", 0.6667, 0.1667, 0.1236], ["N", 0.8333, 0.5, 0.1236], ["N", 0.0, 0.8333, 0.1236], ["N", 1.0, 0.3333, 0.1236], ["Ga", 0.1667, 0.6667, 0.1651], ["Ga", 0.3333, 1.0, 0.1651], ["Ga", 0.1667, 0.1667, 0.1651], ["Ga", 0.3333, 0.5, 0.1651], ["Ga", 0.5, 0.8333, 0.1651], ["Ga", 0.5, 0.3333, 0.1651], ["Ga", 0.6667, 0.6667, 0.1651], ["Ga", 0.8333, 1.0, 0.1651], ["Ga", 0.6667, 0.1667, 0.1651], ["Ga", 0.8333, 0.5, 0.1651], ["Ga", 0.0, 0.8333, 0.1651], ["Ga", 1.0, 0.3333, 0.1651], ["N", 0.0, 0.5, 0.1787], ["N", 0.1667, 0.8333, 0.1787], ["N", 0.0, 0.0, 0.1787], ["N", 0.1667, 0.3333, 0.1787], ["N", 0.3333, 0.6667, 0.1787], ["N", 0.3333, 0.1667, 0.1787], ["N", 0.5, 0.5, 0.1787], ["N", 0.6667, 0.8333, 0.1787], ["N", 0.5, 0.0, 0.1787], ["N", 0.6667, 0.3333, 0.1787], ["N", 0.8333, 0.6667, 0.1787], ["N", 0.8333, 0.1667, 0.1787], ["Ga", 0.0, 0.5, 0.2201], ["Ga", 0.1667, 0.8333, 0.2201], ["Ga", 0.0, 0.0, 0.2201], ["Ga", 0.1667, 0.3333, 0.2201], ["Ga", 0.3333, 0.6667, 0.2201], ["Ga", 0.3333, 0.1667, 0.2201], ["Ga", 0.5, 0.5, 0.2201], ["Ga", 0.6667, 0.8333, 0.2201], ["Ga", 0.5, 0.0, 0.2201], ["Ga", 0.6667, 0.3333, 0.2201], ["Ga", 0.8333, 0.6667, 0.2201], ["Ga", 0.8333, 0.1667, 0.2201], ["N", 0.1667, 0.6667, 0.2337], ["N", 0.3333, 1.0, 0.2337], ["N", 0.1667, 0.1667, 0.2337], ["N", 0.3333, 0.5, 0.2337], ["N", 0.5, 0.8333, 0.2337], ["N", 0.5, 0.3333, 0.2337], ["N", 0.6667, 0.6667, 0.2337], ["N", 0.8333, 1.0, 0.2337], ["N", 0.6667, 0.1667, 0.2337], ["N", 0.8333, 0.5, 0.2337], ["N", 0.0, 0.8333, 0.2337], ["N", 1.0, 0.3333, 0.2337], ["H", 0.3333, 1.0, 0.2553], ["H", 0.1667, 0.1667, 0.2553], ["H", 0.3333, 0.5, 0.2553], ["H", 0.5, 0.8333, 0.2553], ["H", 0.6667, 0.6667, 0.2553], ["H", 0.6667, 0.1667, 0.2553], ["H", 0.8333, 0.5, 0.2553], ["H", 0.0, 0.8333, 0.2553], ["H", 1.0, 0.3333, 0.2553], ["Si", 0.7576, 0.8154, 0.9461], ["Si", 0.5626, 0.5261, 0.6601], ["O", 0.5325, 0.836, 0.9158], ["O", 0.537, 0.4526, 0.8355], ["O", 0.0456, 0.2856, 0.7194], ["Si", 0.2608, 0.9619, 0.9323], ["Si", 0.4385, 0.1198, 0.7807], ["Si", 0.9547, 0.5138, 0.9331], ["O", 0.7876, 0.4348, 0.6656], ["Be", 0.8064, 0.6503, 0.8754], ["Si", 0.6476, 0.7361, 0.7463], ["O", 0.6383, 0.2647, 0.8964], ["Si", 0.7405, 0.3495, 0.8707], ["Be", 0.9917, 0.8334, 0.6491], ["O", 0.2494, 0.5969, 0.6774], ["O", 0.2839, 0.0788, 0.7672], ["O", 0.3271, 0.2747, 0.9674], ["O", 0.0551, 0.1527, 0.6706], ["O", 0.0174, 0.5094, 0.715], ["O", 0.1938, 0.9387, 0.9639], ["O", 0.2375, 0.663, 0.7478], ["Si", 0.9265, 0.0405, 0.6529], ["Si", 0.185, 0.7238, 0.84], ["Si", 0.1852, 0.2945, 0.7342], ["Si", 0.101, 0.6543, 0.7337], ["O", 0.9381, 0.3191, 0.674], ["O", 0.9941, 0.6372, 0.7598], ["O", 0.5925, 0.4946, 0.6282], ["Si", 0.3684, 0.2714, 0.9349], ["O", 0.8879, 0.3451, 0.8711], ["Si", 0.1554, 0.0917, 0.7807], ["O", 0.8005, 0.8537, 0.8243], ["Si", 0.2496, 0.3684, 0.8855], ["O", 0.7304, 0.8004, 0.716], ["O", 0.7224, 0.0999, 0.9139], ["O", 0.4177, 0.998, 0.8005], ["O", 0.6583, 0.5053, 0.9743], ["O", 0.6965, 0.9277, 0.8701], ["Si", 0.3136, 0.039, 0.6509], ["O", 0.189, 0.2613, 0.8596], ["Si", 0.6753, 0.5219, 0.9399], ["O", 0.9121, 0.3512, 0.9331], ["O", 0.1984, 0.8273, 0.8653], ["O", 0.5571, 0.305, 0.7144], ["O", 0.7041, 0.6219, 0.6765], ["Si", 0.4047, 0.6994, 0.6632], ["Be", 0.1027, 0.8457, 0.6896], ["O", 0.9416, 0.7744, 0.8824], ["O", 0.6076, 0.9304, 0.8186], ["Si", 0.5374, 0.5661, 0.8571], ["O", 0.38, 0.1892, 0.8482], ["Be", 0.5735, 0.2432, 0.9248], ["O", 0.196, 0.1692, 0.8105], ["O", 0.8538, 0.6513, 0.7226], ["O", 0.9073, 0.6852, 0.6333], ["Si", 0.4124, 0.2614, 0.6981], ["O", 0.6508, 0.2828, 0.8412], ["O", 0.2859, 0.1411, 0.6307], ["Si", 0.4322, 0.8331, 0.9417], ["O", 0.4195, 0.0003, 0.6342], ["O", 0.3149, 0.6759, 0.6313], ["O", 0.7735, 0.9581, 0.6676], ["O", 0.6727, 0.1344, 0.6661], ["O", 0.8809, 0.8313, 0.9685], ["Si", 0.2195, 0.1512, 0.8436], ["O", 0.2802, 0.2502, 0.715], ["O", 0.9248, 0.1577, 0.6305], ["O", 0.162, 0.893, 0.657], ["O", 0.5281, 0.688, 0.8371], ["Si", 0.0419, 0.4728, 0.8794], ["O", 0.7888, 0.51, 0.87], ["O", 0.6423, 0.8216, 0.9656], ["O", 0.4518, 0.3851, 0.675], ["Be", 0.4013, 0.6764, 0.8184], ["Si", 0.9454, 0.345, 0.7108], ["O", 0.3525, 0.688, 0.9594], ["O", 0.3995, 0.4982, 0.8768], ["O", 0.3447, 0.7704, 0.8296], ["Si", 0.1699, 0.5428, 0.6469], ["O", 0.3152, 0.8567, 0.9247], ["Si", 0.8002, 0.5901, 0.7551], ["O", 0.3909, 0.1344, 0.9308], ["Be", 0.0015, 0.6933, 0.7905], ["Be", 0.8967, 0.558, 0.6488], ["O", 0.0286, 0.5828, 0.9628], ["Si", 0.658, 0.2856, 0.7372], ["Si", 0.8072, 0.7281, 0.7002], ["O", 0.4991, 0.8567, 0.6732], ["O", 0.2845, 0.4537, 0.7434], ["Si", 0.6428, 0.9786, 0.6584], ["O", 0.8062, 0.9226, 0.92], ["O", 0.4924, 0.711, 0.7428], ["O", 0.6491, 0.5927, 0.7524], ["O", 0.6629, 0.2508, 0.9537], ["O", 0.0426, 0.5759, 0.9044], ["O", 0.1189, 0.183, 0.7592], ["O", 0.1622, 0.9632, 0.9077], ["Si", 0.6881, 0.9456, 0.904], ["O", 0.8156, 0.5279, 0.9309], ["O", 0.7438, 0.8461, 0.7704], ["Si", 0.5207, 0.2991, 0.831], ["O", 0.6784, 0.6614, 0.9315], ["O", 0.3671, 0.1146, 0.6814], ["O", 0.9558, 0.9393, 0.632], ["O", 0.3579, 0.6011, 0.7909], ["O", 0.1427, 0.7815, 0.7121], ["O", 0.0342, 0.5484, 0.6362], ["Si", 0.6658, 0.8573, 0.839], ["Si", 0.0977, 0.884, 0.8776], ["O", 0.497, 0.2677, 0.7972], ["O", 0.2709, 0.2926, 0.9133], ["Si", 0.8494, 0.838, 0.7932], ["O", 0.1217, 0.5652, 0.8518], ["O", 0.9527, 0.8309, 0.6826], ["O", 0.782, 0.2669, 0.7204], ["O", 0.1375, 0.4134, 0.8928], ["O", 0.6329, 0.9516, 0.624], ["O", 0.1109, 0.9986, 0.8543], ["O", 0.7435, 0.4235, 0.7564], ["O", 0.5006, 0.9698, 0.9622], ["O", 0.5349, 0.3831, 0.9281], ["O", 0.848, 0.6851, 0.7869], ["O", 0.0926, 0.7273, 0.8145], ["Be", 0.0378, 0.2681, 0.6557], ["O", 0.8304, 0.1359, 0.9644], ["Si", 0.7768, 0.2031, 0.941], ["O", 0.491, 0.6246, 0.6561], ["Si", 0.7886, 0.2947, 0.6582], ["Si", 0.3408, 0.6064, 0.7579], ["O", 0.5531, 0.15, 0.7552], ["O", 0.676, 0.6633, 0.8732], ["Be", 0.4652, 0.9178, 0.8175], ["O", 0.7914, 0.3011, 0.6232], ["O", 0.1565, 0.3962, 0.6363], ["O", 0.0109, 0.943, 0.7847]]}, "definitions": "The barrier for holes is the channel's valence edge less the insulator's, and that for electrons is the insulator's conduction edge less the channel's. By our own rule, the glass's valence edge passes over one filled level for every 20 anions, which in oxides usually puts it 0.2 to 0.7 eV under the highest, and with nitrogen can put it further. Its conduction edge passes over up to as many empty levels that are spread over fewer than ten atoms.", "run_times": ["r²SCAN and HSE06 on the channel's crystal (4 atoms): 11 s on 16 vCPUs (Intel Xeon).", "melt, quench and vibrations of the glass with PET-MAD, 6 runs (126 atoms): 2,245 to 2,468 s each on 4 vCPUs (AMD EPYC).", "r²SCAN relaxation of the glass in the DFT code, 6 runs (126 atoms): 110 to 371 s each on 16 vCPUs (AMD EPYC).", "levels of the glass in the DFT code, once with HSE06 and twice with dielectric-dependent PBE0, 6 runs (126 atoms): 200 to 376 s each on 16 vCPUs (AMD EPYC, Intel Xeon).", "melt and quench of the insulator on the channel with PET-MAD, 10 runs (303 atoms): 784 to 2,208 s each on 16 vCPUs (AMD EPYC, Intel Xeon).", "r²SCAN relaxation of the stack in the DFT code, 10 runs (393 atoms): 309 to 665 s each on 16 vCPUs (AMD EPYC, Intel Xeon)."]}